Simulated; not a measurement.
{"material": "PtZn", "structure_type": "space group P4/mmm", "space_group": "P4/mmm (123)", "method": "Plane-wave PAW DFT, on a perfect, fully ordered crystal. r²SCAN, PBEsol and RPBE each relaxed it at 0 K within its space group, and searched its primitive cell for a lower electronic or magnetic state. Each keeps its own lattice. The main method is r²SCAN, whose lattice and moments any further method takes, with no such search. Spin–orbit coupling is left out unless it's named. Each film or square line is a flawless single crystal at 295 K, with the bulk's bands, and with walls that are assumed to scatter every electron diffusely. Grain boundaries, liners, surface states and confinement are left out, so the narrowest widths only show that model's limit. It's solved in the relaxation-time approximation, in which each state takes the transport time of the nearest patch of the Fermi surface in the bulk's full Boltzmann solution for scattering by phonons. A mean is over 192 evenly spread orientations, as for long grains in series.", "lab_check": "This model passed its lab check on elemental metals' films. With diffuse faces the main method differed from 16 measured rises in resistivity of thin single-crystal films, of 6 elemental metals and nearly all from one laboratory, by 39% on average (12 too low), where our limit for passing is 50%, and gave about half of the one magnet's. It differed from 12 less certain values by a factor of 1.5 on average. An earlier study of this model missed a stricter limit on more films. Lines are unchecked. No compound has a firm check.", "conventional_cell_by_method": {"r²SCAN": {"a_A": 2.8535, "c_A": 3.4755}, "PBEsol": {"a_A": 2.8349, "c_A": 3.4734}, "RPBE": {"a_A": 2.8988, "c_A": 3.56}}, "primitive_cell_in_r²SCAN": {"vectors_A": [[2.8535, 0.0, 0.0], [0.0, 2.8535, 0.0], [0.0, 0.0, 3.4755]], "fractional_sites": [["Pt", 0.0, 0.0, 0.0], ["Zn", 0.5, 0.5, 0.5]]}, "largest_difference_from_a_fuller_solution_on_the_Cartesian_axes_at_5_to_20_nm_percent": {"r²SCAN": 0.7, "PBEsol": 1.1, "RPBE": 0.6, "r²SCAN with spin–orbit coupling": 1.1}, "widths_nm": [2, 3, 4, 5, 7, 10, 15, 20, 30, 50], "mean_resistivity_uohm_cm": {"r²SCAN": {"bulk": 3.21, "film": [23.4, 17.6, 14.5, 12.5, 10.2, 8.3, 6.74, 5.91, 5.03, 4.29], "line": [56.1, 38.8, 30.1, 24.8, 18.8, 14.2, 10.6, 8.72, 6.86, 5.35]}, "PBEsol": {"bulk": 3.12, "film": [22.8, 17.1, 14.1, 12.2, 9.93, 8.1, 6.57, 5.76, 4.9, 4.18], "line": [54.9, 38.0, 29.5, 24.3, 18.4, 13.9, 10.3, 8.52, 6.69, 5.22]}, "RPBE": {"bulk": 3.68, "film": [24.8, 18.7, 15.4, 13.4, 10.9, 8.98, 7.34, 6.47, 5.55, 4.79], "line": [58.1, 40.3, 31.4, 25.9, 19.7, 15.0, 11.2, 9.34, 7.42, 5.87]}, "r²SCAN with spin–orbit coupling": {"bulk": 3.65, "film": [24.7, 18.6, 15.4, 13.4, 10.9, 8.95, 7.31, 6.44, 5.52, 4.75], "line": [58.2, 40.4, 31.4, 26.0, 19.7, 15.0, 11.2, 9.32, 7.39, 5.84]}}, "least_and_most_of_the_orientations_tried_in_r²SCAN_uohm_cm": {"film": {"5 nm": [7.41, 20.3], "10 nm": [5.32, 12.6], "20 nm": [4.04, 8.27]}, "line": {"5 nm": [14.9, 35.5], "10 nm": [9.37, 20.0], "20 nm": [6.29, 11.9]}}, "by_top_face_in_r²SCAN_uohm_cm": {"(001), with the current along [100]": {"film": {"5 nm": 20.1, "10 nm": 12.6, "20 nm": 8.27}, "line": {"5 nm": 35.5, "10 nm": 20.0, "20 nm": 11.9}}, "(001), with the current at right angles to [100]": {"film": {"5 nm": 20.1, "10 nm": 12.6, "20 nm": 8.27}, "line": {"5 nm": 35.5, "10 nm": 20.0, "20 nm": 11.9}}, "(100), with the current along [010]": {"film": {"5 nm": 20.3, "10 nm": 12.4, "20 nm": 8.03}, "line": {"5 nm": 35.5, "10 nm": 20.0, "20 nm": 11.9}}, "(100), with the current at right angles to [010]": {"film": {"5 nm": 10.8, "10 nm": 6.87, "20 nm": 4.69}, "line": {"5 nm": 18.2, "10 nm": 10.5, "20 nm": 6.46}}, "(110), with the current along [001]": {"film": {"5 nm": 7.41, "10 nm": 5.32, "20 nm": 4.04}, "line": {"5 nm": 18.0, "10 nm": 10.3, "20 nm": 6.35}}, "(110), with the current at right angles to [001]": {"film": {"5 nm": 11.0, "10 nm": 7.71, "20 nm": 5.76}, "line": {"5 nm": 30.8, "10 nm": 17.3, "20 nm": 10.4}}, "(101), with the current along [010]": {"film": {"5 nm": 14.1, "10 nm": 9.57, "20 nm": 6.92}, "line": {"5 nm": 35.1, "10 nm": 19.7, "20 nm": 11.7}}, "(101), with the current at right angles to [010]": {"film": {"5 nm": 10.8, "10 nm": 7.05, "20 nm": 5.0}, "line": {"5 nm": 23.4, "10 nm": 13.2, "20 nm": 7.96}}, "(111), with the current along [1-10]": {"film": {"5 nm": 12.5, "10 nm": 8.56, "20 nm": 6.27}, "line": {"5 nm": 30.9, "10 nm": 17.3, "20 nm": 10.4}}, "(111), with the current at right angles to [1-10]": {"film": {"5 nm": 9.07, "10 nm": 6.33, "20 nm": 4.7}, "line": {"5 nm": 15.0, "10 nm": 9.37, "20 nm": 6.29}}}, "mean_resistivity_of_a_10_nm_line": {"range_across_methods_as_percent_of_their_mean": 7.6, "over_copper's_in_the_same_functional": {"r²SCAN": 1.75, "PBEsol": 1.73, "RPBE": 1.72, "r²SCAN with spin–orbit coupling": 1.84}}, "mean_resistivity_of_a_5_nm_line": {"range_across_methods_as_percent_of_their_mean": 6.6, "over_copper's_in_the_same_functional": {"r²SCAN": 1.71, "PBEsol": 1.69, "RPBE": 1.68, "r²SCAN with spin–orbit coupling": 1.79}}, "run_times": ["r²SCAN relaxation of the crystal, with a search for lower electronic states, in the DFT code (2 atoms): 44 s on 32 vCPUs (AMD EPYC 9755).", "PBEsol relaxation of the crystal, with a search for lower electronic states, in the DFT code (2 atoms): 36 s on 32 vCPUs (AMD EPYC 9755).", "RPBE relaxation of the crystal, with a search for lower electronic states, in the DFT code (2 atoms): 29 s on 32 vCPUs (AMD EPYC 9755).", "r²SCAN phonons and phonon-limited resistivity, in the DFT code (2 atoms): 36 s on one H100.", "PBEsol phonons and phonon-limited resistivity, in the DFT code (2 atoms): 54 s on one H100.", "RPBE phonons and phonon-limited resistivity, in the DFT code (2 atoms): 31 s on one H100.", "r²SCAN with spin–orbit coupling phonons and phonon-limited resistivity, in the DFT code (2 atoms): 76 s on one H100."]}